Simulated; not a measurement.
{"formula": "Hf3GeO8", "space_group": "P-43m", "property": "phonon spectrum", "method": {"name": "harmonic phonons by finite displacements in r²SCAN", "program": "The DFT code for the forces and phonopy 4.13 for the interpolation, with our own scripts for the force constants and sums", "known_error": "In our tests of r²SCAN on insulators without moments, the highest optical frequency at Γ, without any longitudinal shift, was typically 1.3% from the measured one (91 crystals) and the entropy at 298 K 1.2% (62), with nine in ten within about 6 and 4%, but one soft polar mode was 30% too low."}, "notes": ["The force constants are from frozen waves at 5 distinct wavevectors, on a superlattice that is at least 14 Å across.", "The LO–TO splitting is from Born charges and ε∞ found by perturbation theory with r²SCAN.", "The optical frequencies at Γ are without the shift of the longitudinal modes.", "The sums over the modes are given whether or not the crystal survives to each temperature, and leave out anharmonicity and thermal expansion.", "An instability between the calculated wavevectors could be missed, as could a weak one to a uniform strain.", "The Debye temperature is that of a Debye spectrum with the same mean frequency, and can lie far from the usual one, which rests on the sound waves.", "The dispersion's lines are in the reciprocal axes of the conventional cell, and run from Γ up to the wave that doubles the primitive cell. A point with * is interpolated, which is least sure for the lowest branches, and can make a real mode imaginary. At ζ = 0 the longitudinal modes have their shift for that direction.", "The values leave out spin–orbit coupling.", "The remaining notes are on the crystal's structure and ground state.", "The gap in r²SCAN is typically 20 to 30% too narrow, by our tests."], "values": {"has_imaginary_modes": false, "highest_frequency_cm-1": 784, "optical_frequencies_at_gamma_cm-1": [104, 104, 104, 180, 180, 180, 229, 229, 229, 258, 258, 258, 285, 285, 285, 287, 287, 437, 481, 481, 481, 540, 540, 540, 558, 558, 558, 702, 702, 749, 749, 749, 761], "highest_longitudinal_frequency_at_gamma_cm-1": 771, "frequencies_at_zone_boundary_cm-1": {"X": [72, 72, 108, 113, 113, 176, 178, 199, 199, 224, 229, 229, 231, 233, 233, 317, 317, 323, 330, 375, 379, 476, 476, 504, 543, 543, 551, 551, 587, 654, 686, 697, 745, 745, 775, 784], "M": [101, 108, 114, 114, 152, 152, 159, 183, 196, 228, 228, 231, 256, 256, 318, 323, 323, 333, 342, 392, 394, 484, 484, 507, 548, 558, 560, 560, 585, 620, 620, 651, 750, 760, 781, 781], "R": [102, 102, 102, 109, 109, 158, 158, 158, 235, 235, 235, 267, 282, 282, 282, 329, 329, 329, 390, 390, 460, 513, 513, 513, 555, 555, 555, 557, 557, 609, 609, 609, 750, 768, 768, 768]}, "dispersion_cm-1": {"(ζ, 0, 0)": {"ζ = 0": [0, 0, 0, 104, 104, 104, 180, 180, 188, 229, 229, 247, 258, 258, 285, 285, 285, 287, 287, 340, 437, 481, 481, 500, 540, 540, 558, 558, 558, 702, 702, 705, 749, 749, 761, 771], "ζ = 1/4*": [45, 45, 105, 106, 113, 113, 184, 186, 186, 232, 232, 244, 248, 248, 248, 300, 300, 301, 314, 357, 413, 478, 478, 505, 541, 541, 555, 555, 571, 673, 695, 705, 747, 747, 769, 778], "ζ = 1/2": [72, 72, 108, 113, 113, 176, 178, 199, 199, 224, 229, 229, 231, 233, 233, 317, 317, 323, 330, 375, 379, 476, 476, 504, 543, 543, 551, 551, 587, 654, 686, 697, 745, 745, 775, 784]}, "(ζ, ζ, 0)": {"ζ = 0": [0, 0, 0, 104, 104, 104, 180, 180, 188, 229, 229, 247, 258, 258, 285, 285, 285, 287, 287, 340, 437, 481, 481, 500, 540, 540, 558, 558, 558, 702, 702, 705, 749, 749, 761, 771], "ζ = 1/4*": [71, 78, 104, 114, 120, 142, 163, 184, 202, 226, 234, 236, 236, 251, 278, 291, 316, 326, 346, 352, 399, 480, 481, 509, 539, 545, 553, 563, 572, 663, 666, 682, 748, 764, 769, 778], "ζ = 1/2": [101, 108, 114, 114, 152, 152, 159, 183, 196, 228, 228, 231, 256, 256, 318, 323, 323, 333, 342, 392, 394, 484, 484, 507, 548, 558, 560, 560, 585, 620, 620, 651, 750, 760, 781, 781]}, "(ζ, ζ, ζ)": {"ζ = 0": [0, 0, 0, 104, 104, 104, 180, 180, 188, 229, 229, 247, 258, 258, 285, 285, 285, 287, 287, 340, 437, 481, 481, 500, 540, 540, 558, 558, 558, 702, 702, 705, 749, 749, 761, 771], "ζ = 1/4": [82, 82, 103, 133, 133, 151, 161, 161, 213, 227, 227, 242, 242, 245, 308, 310, 310, 329, 356, 356, 413, 481, 481, 513, 542, 542, 556, 568, 568, 644, 658, 658, 757, 764, 764, 780], "ζ = 1/2": [102, 102, 102, 109, 109, 158, 158, 158, 235, 235, 235, 267, 282, 282, 282, 329, 329, 329, 390, 390, 460, 513, 513, 513, 555, 555, 555, 557, 557, 609, 609, 609, 750, 768, 768, 768]}}, "density_of_states": {"bin_width_cm-1": 40, "percent_of_modes": [0, 2, 9, 6, 6, 11, 7, 6, 7, 4, 1, 2, 7, 10, 4, 3, 4, 1, 4, 7]}, "mean_frequency_cm-1": 390, "mean_frequency_by_element_cm-1": {"Hf": 162, "Ge": 292, "O": 488}, "debye_temperature_of_the_mean_frequency_K": 749, "widest_gap_cm-1": 37, "branch_groups": [{"branches": 21, "range_cm-1": [0, 460], "kinetic_energy_percent": {"O": 46, "Hf": 42, "Ge": 12}}, {"branches": 3, "range_cm-1": [476, 513], "kinetic_energy_percent": {"O": 92}}, {"branches": 5, "range_cm-1": [539, 587], "kinetic_energy_percent": {"O": 97}}, {"branches": 3, "range_cm-1": [609, 708], "kinetic_energy_percent": {"O": 97}}, {"branches": 4, "range_cm-1": [745, 784], "kinetic_energy_percent": {"O": 93}}], "zero_point_energy_meV_per_atom": 72.6, "vibrational_free_energy_meV_per_atom": {"50 K": 72, "100 K": 71, "200 K": 63, "298 K": 48, "600 K": -33, "1000 K": -194}, "vibrational_entropy_J_per_K_mol_atoms": {"50 K": 1.0, "100 K": 4.2, "200 K": 11.4, "298 K": 17.9, "600 K": 32.5, "1000 K": 44.5}, "isochoric_heat_capacity_J_per_K_mol_atoms": {"50 K": 2.5, "100 K": 7.1, "200 K": 14.1, "298 K": 18.2, "600 K": 22.8, "1000 K": 24.1}, "isochoric_specific_heat_at_298_K_J_per_g_K": 0.297, "mean_on_site_force_constant_N_per_m": {"Hf": 361, "Ge": 505, "O": 256}, "rms_displacement_along_one_axis_at_298_K_Å": {"Hf": 0.054, "Ge": 0.055, "O": 0.069}, "rms_displacement_along_one_axis_at_0_K_Å": {"Hf": 0.027, "Ge": 0.033, "O": 0.051}}, "structure": {"cell": {"a": 5.036}, "sites": [["Hf", "3c", 0, 0.5, 0.5], ["Ge", "1a", 0, 0, 0], ["O", "4e", 0.2043, 0.2043, 0.2043], ["O", "4e", 0.6997, 0.6997, 0.6997]], "relaxed_in": "r²SCAN", "starting_structure": "a calculated one from the Alexandria database"}, "ground_state": {"method": "r²SCAN", "program": "dft", "energy_above_hull_meV_per_atom": 13, "magnetic_order": "none"}, "notes_on_the_results": {"notes": ["The zone's boundary is listed only where a wave doubles the cell. The softest mode there has 82% of its kinetic energy on Hf and 10% on O, and moves the atoms mostly across the wavevector. Hf moves furthest."]}, "run_times": {"this_property": ["r²SCAN single point, 7 runs (12 atoms, 128 k-points): 10 to 25 s each on 4 vCPUs (AMD EPYC), summing to 2.5 min.", "r²SCAN single point, 24 runs: from 11 s (24 atoms, 64 k-points) to 44 s (48 atoms, 32 k-points) on 16 vCPUs, summing to 9.7 min.", "r²SCAN DFPT permittivity and Born charges with their ground state (12 atoms, 5×5×5 k-mesh, further k-points of its own for the field's response): 11 s on 4 vCPUs (AMD EPYC).", "phonopy, phonon spectrum and thermal properties from given force constants (12 atoms): 2 s on 4 vCPUs (Intel Xeon).", "phonopy, phonon density of states from given force constants (12 atoms): 1 s on 4 vCPUs (AMD EPYC).", "phonopy, phonon dispersion from given force constants (12 atoms): 2 s on 4 vCPUs (AMD EPYC).", "Together these used 2.8 vCPU-hours."]}}